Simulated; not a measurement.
{"formula": "Ba5V3O12F", "space_group": "P6_3/m", "property": "dielectric response", "method": {"name": "r²SCAN perturbation theory, at 0 K", "program": "dft", "known_error": "In our tests against measurements, in r²SCAN, electronic permittivities under 5, in transition metals' compounds, were typically 10% off (4 crystals), and static ones under 20 were 4% off (85, mostly measured at room temperature)."}, "notes": ["The indices and the reflectance, at normal incidence, hold well below the gap and above the vibrations, and the polarisability is by Clausius and Mossotti's relation. A single permittivity is a mean over directions, and the single index and the reflectance follow from the mean electronic permittivity. The principal indices are listed lowest first, and the birefringence is their spread.", "Tensors have x along a and y in the plane of a and b, and a Born tensor is that of the atom at its site's listed position, with a row for each direction of the field. An element's sites are numbered in the structure's order.", "The listed frequencies are harmonic, at Γ and transverse, with each degenerate set given once. Stability away from Γ wasn't calculated.", "The remaining notes are on the crystal's structure and ground state.", "In our tests on thirteen oxides of pentavalent V, the gap in r²SCAN was from 13% narrower than the measured one to 30% wider, and more often wider."], "values": {"static_permittivity": 10.4, "electronic_permittivity": 3.25, "ionic_permittivity": 7.18, "refractive_index": 1.8, "principal_refractive_indices": [1.791, 1.809, 1.809], "birefringence": 0.018, "reflectance_below_the_gap": 0.082, "electronic_polarisability_Å3_per_formula_unit": 38.1, "static_permittivity_tensor": [[10.6, 0, 0], [0, 10.6, 0], [0, 0, 10.0]], "electronic_permittivity_tensor": [[3.27, 0, 0], [0, 3.27, 0], [0, 0, 3.21]], "born_charges_e": [{"site": "Ba1", "mean": 2.75, "tensor": [[2.64, -0.18, 0], [0.18, 2.64, 0], [0, 0, 2.95]]}, {"site": "Ba2", "mean": 2.82, "tensor": [[3.03, 0.19, 0], [0.02, 2.73, 0], [0, 0, 2.69]]}, {"site": "V", "mean": 3.26, "tensor": [[3.65, -0.36, 0], [-0.41, 3.09, 0], [0, 0, 3.03]]}, {"site": "O1", "mean": -2.04, "tensor": [[-3.3, -0.9, 0], [-0.93, -1.55, 0], [0, 0, -1.27]]}, {"site": "O2", "mean": -1.82, "tensor": [[-2.59, 0.74, 0], [0.8, -1.81, 0], [0, 0, -1.05]]}, {"site": "O3", "mean": -1.79, "tensor": [[-1.65, 0.23, 0.66], [0.24, -1.13, -0.45], [0.73, -0.54, -2.58]]}, {"site": "F", "mean": -1.44, "tensor": [[-1.82, 0.09, 0], [-0.09, -1.82, 0], [0, 0, -0.66]]}], "infrared_active_frequencies_cm-1": [59, 61, 86, 111, 113, 128, 157, 163, 195, 209, 258, 352, 360, 372, 379, 390, 791, 805, 849, 863], "permittivity_that_each_adds": [0.49, 0.39, 0.14, 0.37, 0.06, 3.0, 0.38, 0.95, 0.24, 0.04, 0.3, 0.0, 0.04, 0.0, 0.02, 0.06, 0.42, 0.22, 0.02, 0.03], "other_optical_frequencies_cm-1": [50, 54, 56, 66, 71, 73, 79, 86, 88, 98, 108, 109, 110, 113, 118, 120, 127, 129, 137, 144, 152, 153, 156, 156, 161, 165, 169, 170, 185, 186, 187, 201, 203, 205, 250, 328, 331, 334, 337, 350, 355, 361, 376, 380, 382, 385, 396, 410, 414, 416, 801, 811, 814, 816, 818, 821, 829, 836, 854, 857, 857, 885], "highest_polar_longitudinal_frequency_cm-1": 895}, "structure": {"cell": {"a": 10.448, "c": 7.871}, "sites": [["Ba", "4f", "1/3", "2/3", 0.0006], ["Ba", "6h", 0.0151, 0.2552, 0.25], ["V", "6h", 0.4015, 0.3677, 0.25], ["O", "6h", 0.1549, 0.6739, 0.25], ["O", "6h", 0.5339, 0.1249, 0.25], ["O", "12i", 0.0918, 0.3466, 0.5765], ["F", "2a", 0, 0, 0.25]], "relaxed_in": "r²SCAN", "starting_structure": "a calculated one from the Materials Cloud three-dimensional crystals database, as copied in the data set Massive Atomic Diversity"}, "ground_state": {"method": "r²SCAN", "program": "dft", "energy_above_hull_meV_per_atom": 0, "magnetic_order": "none"}, "notes_on_the_results": {"notes": ["Of the 7.18 that the ions add to the mean permittivity, 3.00 comes from the vibration at 128 cm⁻¹ (kinetic energy 41% O, 38% Ba and 21% V) and 0.95 from that at 163 cm⁻¹ (43% O, 32% Ba and 25% V). The lowest vibration that adds 0.1 or more is at 59 cm⁻¹ (85% F and 11% O), and adds 0.49. The polar vibrations' mean frequency, weighted by what each adds and taken over inverse squares, is 115 cm⁻¹.", "The lowest optical vibration's kinetic energy is 68% Ba and 24% O, and the highest one's 66% O and 34% V.", "The structure's symmetry forbids piezoelectricity."]}, "run_times": {"this_property": ["r²SCAN DFPT Γ-point phonons, permittivity and Born charges with their ground state (42 atoms, 3×3×3 k-mesh, further k-points of its own for the field's response): 3.0 min on 16 vCPUs (AMD EPYC)."]}}